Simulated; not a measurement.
{"fragment": "TaI3", "formula": "TaI3", "face": "TaSi₂(10-12)", "about": "Part of a network of reactions for the thermal atomic layer deposition of TaSi2 on itself. The slab was cut from the crystal at rev-vdW-DF2's lattice (a = 4.800, c = 6.586 Å), and is 7.6 Å thick, with its lowest 52% of atoms held and Si outermost. In rev-vdW-DF2 it had the lowest surface energy of 24 endings of 6 low-index faces that aren't polar, each in its smallest cell, at chemical potentials midway between those of the film's equilibria with its two neighbouring solids. In rev-vdW-DF2's tests of this slab with Cl, CO and an adatom, a finer k-mesh than the energies' moved an energy of adsorption by up to 0.009 eV (0.6%), a wider cell (where the site was the same) by 0.01 eV (0.7%), and more held layers by 0.06 eV (3.8%), where the percentages are of those energies' mean size.", "method": "Plane-wave PAW DFT. rev-vdW-DF2 made the structures and vibrations, from starts that learned potentials proposed, and r²SCAN+rVV10, optB88-vdW and RPBE are single points on those structures. optB88-vdW is close kin to rev-vdW-DF2, so their agreement shows little, and RPBE has no dispersion, so it binds large fragments too weakly. A star marks what is adsorbed. Each fragment is alone in its cell on a clean face, where a film that grows is crowded and rough. Energies are electronic, with no zero-point energy unless they say so. The slab is Ta27Si60, with its lowest 45 atoms held, in a cell of 1.53 nm² by 25 Å, with a dipole correction. Its k-mesh is 2×2 shifted for structures and 3×3 shifted for energies, which are extrapolated from a Gaussian smearing of 0.2 eV. Each energy had a search for lower electronic states. rev-vdW-DF2's also tested for a magnet, and the other methods have spin only where it found one. Free molecules and solids were relaxed in rev-vdW-DF2 too, in cells and meshes of their own, and each method has one cutoff for them and the slab. Atoms count as bonded within 1.22 times the sum of their covalent radii plus 0.1 Å, and hollows of different stacking aren't told apart. Wavenumbers are with the slab held still, so by the reduced mass the stretch of a bond to one of its atoms is too low, by up to about half where that atom is much the lighter.", "search": "The learned potential PET-MAD relaxed 112 starts, which were made by docking it at random sites. It then tried 64 changes to the lowest. Another learned potential relaxed 144 more starts. DFT relaxed 5 of the proposed structures.", "known_errors": ["Against 9 binding energies of H, O and small molecules on Ru, Rh and Ir, derived from measurements, the mean absolute error was 0.33 eV (29% of the mean size) in rev-vdW-DF2, 0.49 (43%) in r²SCAN+rVV10, 0.33 (29%) in optB88-vdW and 0.29 (25%) in RPBE. In rev-vdW-DF2, all of them were too strong. RPBE's error is mostly that of NH₃ and two alkanes, which it binds too weakly or not at all. In rev-vdW-DF2, 7 differences between them of over 0.2 eV (0.61 on average) were 25% off, and 100% had the right sign. So rev-vdW-DF2 missed our pass mark (0.2 eV and 25%, with differences under 50% off and 85% right in sign). Trends between faces are barely tested. No measured case had a halogen, a precursor or a large ligand, or was on Mo or a compound.", "In all 26 whole reactions that were checked against tabulated enthalpies (of metal halides, carbonyls and RuO₄), all four methods put the way from the gaseous precursor to the film too far uphill, by a mean 1.6 to 1.9 eV a molecule (47% to 57% of the mean size). Their spread doesn't show this error, and how it's shared among the steps is unknown.", "A random 75 early fragments were searched again, about three times as hard and from another seed. In rev-vdW-DF2 that found a state over 0.1 eV lower (3% of a mean formation energy) in 6 of them, by at most 0.8 eV. The larger ones among them had had about 50 to 65 starts on PET-MAD, where later ones have 112."], "first_starts_that_became_something_else_on_PET-MAD": {"TaI2* + I*": 5}, "adsorption_energy_eV": {"reaction": "TaI3(g) → TaI3*", "unpaired_electrons_in_the_gas": 2, "rev-vdW-DF2": -5.16, "r²SCAN+rVV10": -5.22, "optB88-vdW": -4.98, "RPBE": -3.5, "range": "1.72 eV, 36% of their mean size (0.24 eV without RPBE)", "signs": "agree"}, "formation_energy_eV": {"reaction": "Ta(solid) + 3 HI(g) → TaI3* + 1.5 H2(g)", "rev-vdW-DF2": -4.74, "r²SCAN+rVV10": -5.14, "optB88-vdW": -4.84, "RPBE": -3.5, "range": "1.64 eV, 36% of their mean size (0.40 eV without RPBE)", "signs": "agree"}, "desorption": {"about": "Whole, by detailed balance with an ideal gas, assuming that every collision sticks with no barrier, on 15 sites a nm². It may react sooner. The adsorbate's atoms vibrate harmonically on a rigid slab, with imaginary modes and those under 50 cm⁻¹ raised to that, which understates the entropy of what is loosely bound.", "°C": [200, 300, 400], "rev-vdW-DF2_zero_point_change_on_adsorbing_eV": 0.02, "free_energy_of_adsorption_at_10_Pa_eV": {"rev-vdW-DF2": [-3.61, -3.3, -2.99], "r²SCAN+rVV10": [-3.67, -3.36, -3.06], "optB88-vdW": [-3.44, -3.13, -2.82], "RPBE": [-1.96, -1.65, -1.34]}, "log10_rate_constant_per_s": {"rev-vdW-DF2": [-34.9, -25.5, -19.0], "r²SCAN+rVV10": [-35.5, -26.1, -19.4], "optB88-vdW": [-33.1, -24.0, -17.7], "RPBE": [-17.3, -11.0, -6.6], "range": [18.2, 15.1, 12.8], "range_without_RPBE": [2.4, 2.1, 1.7]}}, "in_rev-vdW-DF2": {"bonded": "Ta to 4 Si and 2 Ta; I to 1 Ta (×2)", "bonds_to_the_slab_Å": {"Ta1–Si(s)": [2.57, 2.58, 2.61, 2.81], "Ta1–Ta(s)": [2.94, 3.48], "I2–Ta(s)": [2.97], "I3–Ta(s)": [2.93]}, "own_bonds_Å": {"Ta1–I2": 2.88, "Ta1–I3": 2.82, "Ta1–I4": 2.8}, "bader_charge_e": -0.13, "bader_charges_e": {"Ta1": 1.11, "I2": -0.4, "I3": -0.4, "I4": -0.44}, "work_function_eV": {"clean": 4.94, "with_it": 4.97}, "d_band_centre_of_the_bonded_atoms_when_clean_eV": 0.62, "largest_move_of_a_slab_atom_Å": 0.84, "wavenumbers_cm-1": "23 31 40 43 70 82 93 102 109 138 156 175", "poses_and_their_eV_above_it_on_the_structures_mesh": [["Ta to 5 Si and 2 Ta; I to 1 Ta (×2)", 0.0], ["Ta to 4 Si and 2 Ta; I to 1 Ta (×2)", 0.0], ["Ta to 3 Si and 3 Ta; I to 1 Ta; I to 1 Si and 1 Ta; I to 1 Si", 0.09]], "structure_Å": "Ta1 0.00 0.00 0.99; I2 0.28 2.58 2.25; I3 -2.02 -1.63 2.10; I4 1.74 -0.91 2.98; Si(s) -0.35 -0.23 -1.55; Ta(s) -2.79 -1.22 -0.70; Ta(s) 0.45 2.35 -0.71; Si(s) 1.49 -1.78 -0.59; Si(s) 2.31 0.58 -0.09; Si(s) -2.04 1.23 0.03"}, "doubts": ["Some of these results are doubtful; see the notes after them."], "notes_on_the_results": {"doubts": ["It moves distant atoms of the slab by up to 0.84 Å, so its energy may include a change of the face itself."]}, "run_times": ["a search for a fragment's poses with the learned potential PET-MAD (91 atoms): 563 s on 16 vCPUs (AMD EPYC).", "relaxations with a learned potential, and not DFT (91 atoms): 14 s on one shared H100.", "rev-vdW-DF2 relaxation of a slab, 6 runs (87 to 91 atoms): 36 to 305 s each on 16 vCPUs (AMD EPYC).", "rev-vdW-DF2 single point on a slab, with a search for lower electronic states, 4 runs (87 to 91 atoms): 24 to 575 s each on 16 vCPUs (AMD EPYC, Intel Xeon).", "r²SCAN+rVV10 single point on a slab, with a search for lower electronic states, 2 runs (87 to 91 atoms): 135 to 336 s each on 16 vCPUs (AMD EPYC).", "optB88-vdW single point on a slab, with a search for lower electronic states, 2 runs (87 to 91 atoms): 43 to 136 s each on 16 vCPUs (AMD EPYC).", "RPBE single point on a slab, with a search for lower electronic states, 2 runs (87 to 91 atoms): 48 to 125 s each on 16 vCPUs (AMD EPYC).", "rev-vdW-DF2 force constants of an adsorbate by finite differences in the DFT code (91 atoms): 571 s on 16 vCPUs (AMD EPYC)."]}